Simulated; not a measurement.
{"formula": "CaSnO3", "space_group": "R-3c", "property": "electronic permittivity and Born charges", "method": {"name": "HSE06 perturbation theory, with the ions held, on the structure from r²SCAN", "program": "dft", "known_error": "In our tests of HSE06 on 19 crystals without moments, the electronic permittivity was typically 2% from the measured one, and at worst 35% too low."}, "notes": ["The indices and the reflectance, at normal incidence, hold well below the gap and above the vibrations, and the polarisability is by Clausius and Mossotti's relation. A single permittivity is a mean over directions, and the single index and the reflectance follow from the mean electronic permittivity. The principal indices are listed lowest first, and the birefringence is their spread.", "Tensors have x along a and y in the plane of a and b, and a Born tensor is that of the atom at its site's listed position, with a row for each direction of the field.", "The values leave out spin–orbit coupling.", "The remaining notes are on the crystal's structure and ground state.", "The gap in r²SCAN is typically 20 to 30% too narrow, by our tests."], "caution": "Some of these results are doubtful; see the notes after them.", "values": {"electronic_permittivity": 3.71, "refractive_index": 1.93, "principal_refractive_indices": [1.904, 1.939, 1.939], "birefringence": 0.035, "reflectance_below_the_gap": 0.1, "electronic_polarisability_Å3_per_formula_unit": 7.1, "electronic_permittivity_tensor": [[3.76, 0, 0], [0, 3.76, 0], [0, 0, 3.62]], "born_charges_e": [{"site": "Ca", "mean": 2.46, "tensor": [[2.53, 0, 0], [0, 2.53, 0], [0, 0, 2.31]]}, {"site": "Sn", "mean": 4.26, "tensor": [[4.31, -0.37, 0], [0.37, 4.31, 0], [0, 0, 4.16]]}, {"site": "O", "mean": -2.24, "tensor": [[-1.98, 0, 0], [0, -2.58, -0.57], [0, -0.66, -2.16]]}]}, "structure": {"cell": {"a": 5.639, "c": 13.65}, "sites": [["Ca", "6a", 0, 0, 0.25], ["Sn", "6b", 0, 0, 0], ["O", "18e", 0.4081, 0, 0.25]], "relaxed_in": "r²SCAN", "starting_structure": "a calculated one from the Open Quantum Materials Database"}, "ground_state": {"method": "r²SCAN", "program": "dft", "energy_above_hull_meV_per_atom": 35, "magnetic_order": "none"}, "notes_on_the_results": {"notes": ["The structure's stability wasn't tested in HSE06. In r²SCAN a vibration at Γ is imaginary, at 108i cm⁻¹.", "The remaining notes are on the crystal's structure and ground state.", "The crystal lies 35 meV per atom above another structure of this formula, a measured one (COD 9015404) in space group Pnma."]}, "run_times": {"this_property": ["HSE06 single point (10 atoms, 3×3×3 k-mesh): 22 s on 16 vCPUs (Intel Xeon).", "HSE06 DFPT permittivity and Born charges with their ground state (10 atoms, 3×3×3 k-mesh, further k-points of its own for the field's response): 27 s on 16 vCPUs (AMD EPYC).", "Together these used 13 vCPU-minutes."]}}